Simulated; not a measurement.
{"formula": "EuPd", "space_group": "Cmcm", "property": "Bader charges", "method": {"name": "r²SCAN, with Bader's analysis of the density", "program": "our DFT code", "known_error": "In our tests on over 100 crystals, our DFT code's and VASP's mean charges of an element differed by 0.01 e in the median, and by about 0.3 e at most, in perchlorates, where our DFT code's match a calculation with all the electrons."}, "notes": ["A Bader charge is not an oxidation state: in a salt it's usually smaller, and in an alloy it also counts how the atoms share the space.", "Our own script averages the atoms' charges, and gives any maximum of the density on a bond between two like atoms of a non-metal or metalloid to those atoms.", "Electrons between the atoms, as in an electride, count as an atom's unless the density has a maximum there.", "The remaining notes are on the crystal's structure and ground state.", "r²SCAN puts Eu's filled 4f levels too high, which narrows the gap of a compound of divalent Eu or closes it, and its volume can be 5% too small.", "r²SCAN can choose the wrong magnetic order in a metal."], "caution": "The crystal's structure or ground state is in some doubt; see the notes after the results.", "values": {"mean_charges_e": {"Eu": 1.23, "Pd": -1.23}, "mean_basin_volumes_Å3": {"Eu": 21.4, "Pd": 28.3}}, "structure": {"cell": {"a": 4.039, "b": 11.107, "c": 4.429}, "sites": [["Eu", "4c", 0, 0.1398, 0.25], ["Pd", "4c", 0, 0.4213, 0.25]], "relaxed_in": "r²SCAN", "starting_structure": "a calculated one from the Materials Project"}, "ground_state": {"method": "r²SCAN", "program": "our DFT code", "energy_above_hull_meV_per_atom": 0, "magnetic_order": "antiferromagnetic", "kind_of_order_is_decided_in_this_method": false}, "notes_on_the_results": {"notes": ["The remaining notes are on the crystal's structure and ground state.", "The magnetic order is undecided, since the lowest states are too close to rank with confidence."]}, "run_times": {"this_property": ["Our DFT code, r²SCAN single point with Bader charges (8 atoms, 1,056 k-points, spin-polarised): 44 s on 16 vCPUs (AMD EPYC)."]}}